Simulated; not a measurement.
{"material": "amorphous Ge₂₃Se₅₈Te₁₉", "family": "infrared chalcogenide glasses", "design": {"base": "Se", "second": "Ge", "second_percent": 23, "third": "Te", "third_percent": 19, "fourth": null, "fourth_percent": 0}, "nominal_atomic_percent": {"Ge": 23.0, "Se": 58.0, "Te": 19.0}, "method": "One cell of this glass, which learned potentials quenched from the melt and DFT then relaxed. One cell's values scatter about the glass's. The melts were cooled under a load, which was chosen to bring six trial glasses near their measured densities. So fast a quench leaves more disorder than a real glass has, and the composition may really crystallise or unmix. VASP then calculated the cells in r²SCAN+rVV10 at one k-point, without spin. A cell counts as relaxed if no force is over 0.15 eV/Å. A learned potential proposes how the ions follow a strain or a field, and directions in which it slides are pinned. That can leave one cell's modulus a fifth too high. The moduli are Voigt's averages, an upper bound. Neighbours are counted within 0.4 Å of the sum of their covalent radii but not across four-membered rings, and their means are over the atoms. The mean bond length averages each kind of bond's median. The formation energy is from the elements' crystals and molecules, whose runs had their own cutoff and k-meshes, with no correction. The electrons' responses are plain r²SCAN's. The spectrum is of independent electrons on a finer mesh, with the empty bands raised by HSE06's shift. Tauc's line is fitted where α is 100,000 to 400,000 per cm. The index is at 1550 nm, from that spectrum alone. The index leaves out the defects' absorption, below the Tauc gap or under 0.25 eV in r²SCAN. A nearly gapless cell's index can be a fifth from the others'.", "check_against_measurements": {"summary": "Against measurements on chalcogenide films and glasses, this method's mean error, and its root-mean-square error in a change, were: density 3% low and 4% (32 cases, and 1 with no value); Young's modulus 14% low and 20% (32 cases); index 7% high and 11% (18 cases); dielectric constant κ 4% high and 24% (8 cases, and 2 with no value); Tauc gap 22% low and 29% (27 cases). Over amorphous materials of all sorts, they were 1% high and 2% for 50 bond lengths, and 1% high and 13% for 53 coordination numbers. Between like materials the Tauc gap did no better than predicting no change. There were too few cases to judge dielectric constant κ. No formation energy or thermal conductivity was compared.", "properties": {"density": {"bar": "met", "least_change_taken_as_resolved": "10%"}, "Young's modulus": {"bar": "missed, with an error in a change of 20%, against a bar of 13% and 44% for predicting no change", "least_change_taken_as_resolved": "22%"}, "refractive index": {"bar": "missed, with an error in a change of 11%, against a bar of 3.5% and 22% for predicting no change", "least_change_taken_as_resolved": "13%"}, "mean bond length": {"bar": "missed, with an error in a change of 2.7% among films, against a bar of 2% and 22% for predicting no change", "least_change_taken_as_resolved": "4%"}, "mean coordination number": {"bar": "missed, with an error in a change of 13% (15% among films), against a bar of 10% and 69% for predicting no change", "least_change_taken_as_resolved": "17%"}}, "failed": {"Tauc gap, between like materials": "an error in a change of 29%, against a bar of 9% and 24% for predicting no change"}}, "atoms_in_the_cell": {"Ge": 23, "Se": 58, "Te": 19}, "density_g_per_cm3": 4.477, "youngs_modulus_gpa": 14.681, "mean_coordination": 2.48, "mean_bond_length_angstrom": 2.443, "formation_energy_ev_per_atom": -0.114, "refractive_index": 2.763, "tauc_gap_ev": 1.278, "bulk_modulus_gpa": 12.21, "shear_modulus_gpa": 5.648, "hse06_gap_between_levels_at_gamma_ev": 0.892, "failures": ["It gave no response to a field. The electrons didn't reach self-consistency."], "structure_from_the_learned_potential": {"cubic_cell_side_angstrom": 14.705, "positions_angstrom": {"Ge": [[4.797, 7.956, 3.369], [12.564, 2.641, 9.332], [6.125, 13.443, 3.441], [6.869, 6.085, 1.985], [3.458, 5.72, 6.205], [3.93, 11.352, 3.811], [9.472, 4.407, 0.178], [11.179, 8.716, 14.299], [10.095, 12.342, 0.101], [0.336, 0.927, 9.564], [13.75, 1.984, 2.524], [1.892, 3.106, 4.167], [10.729, 2.665, 12.656], [11.147, 10.698, 5.493], [14.067, 8.132, 1.883], [0.663, 4.778, 1.192], [5.196, 7.078, 11.314], [12.61, 0.261, 0.205], [13.875, 10.864, 3.336], [11.951, 8.128, 11.364], [13.262, 9.581, 8.35], [7.62, 13.334, 9.897], [12.482, 6.093, 8.575]], "Se": [[11.59, 4.539, 13.821], [3.757, 2.124, 5.194], [11.744, 11.884, 3.511], [1.446, 5.274, 4.977], [0.305, 10.232, 9.824], [5.163, 8.482, 13.248], [0.115, 1.546, 4.599], [7.615, 6.167, 5.954], [13.04, 9.441, 13.012], [5.398, 4.877, 12.042], [13.974, 8.667, 4.208], [9.779, 4.236, 2.521], [8.961, 13.229, 12.978], [11.973, 0.689, 12.671], [10.129, 6.597, 8.622], [14.45, 10.321, 1.082], [11.218, 9.469, 9.538], [8.62, 2.504, 13.738], [1.902, 10.712, 12.873], [12.962, 0.459, 8.511], [4.075, 7.985, 5.679], [0.127, 0.943, 0.687], [6.184, 12.83, 8.062], [13.277, 6.244, 10.811], [2.153, 11.069, 5.408], [13.076, 11.314, 6.794], [9.836, 13.765, 9.14], [8.027, 6.305, 14.626], [9.956, 7.685, 12.537], [2.394, 4.491, 12.872], [13.888, 7.543, 7.332], [9.234, 13.662, 1.93], [7.228, 7.532, 10.132], [6.784, 0.469, 11.167], [2.027, 1.598, 8.076], [3.732, 9.704, 2.131], [11.962, 7.178, 1.26], [2.374, 3.245, 1.83], [7.487, 3.947, 2.843], [6.14, 11.377, 4.662], [0.13, 4.39, 13.638], [10.579, 8.439, 5.199], [10.431, 3.052, 10.313], [0.993, 13.867, 11.069], [12.462, 12.62, 0.131], [11.549, 1.163, 2.135], [12.845, 4.06, 7.451], [0.71, 12.478, 4.207], [9.569, 0.95, 7.784], [6.987, 13.408, 1.232], [9.646, 10.111, 0.753], [4.491, 6.062, 1.974], [7.182, 8.077, 3.234], [3.777, 13.598, 3.014], [14.447, 2.915, 10.738], [13.494, 4.37, 2.554], [1.376, 7.032, 1.339], [9.172, 11.508, 6.478]], "Te": [[4.582, 1.254, 14.453], [6.851, 4.29, 9.82], [2.366, 13.916, 7.158], [4.599, 13.502, 13.256], [6.903, 0.79, 4.833], [6.584, 9.791, 9.076], [8.368, 8.999, 6.537], [3.846, 13.0, 9.243], [5.449, 4.172, 5.526], [5.797, 1.871, 9.235], [7.954, 11.236, 11.362], [2.524, 12.354, 0.05], [9.583, 0.314, 5.316], [8.979, 4.626, 7.426], [13.778, 12.24, 10.857], [3.081, 7.728, 9.877], [2.685, 5.312, 8.688], [2.958, 2.075, 12.354], [4.195, 10.351, 11.817]]}}, "structure_relaxed_by_dft": {"cubic_cell_side_angstrom": 14.764, "positions_angstrom": {"Ge": [[4.747, 8.053, 3.236], [12.654, 2.683, 9.426], [6.077, 13.434, 3.563], [6.902, 6.129, 1.965], [3.371, 5.817, 6.215], [3.787, 11.378, 3.782], [9.448, 4.3, 0.155], [11.31, 8.704, 14.366], [10.058, 12.33, 0.148], [0.368, 0.91, 9.678], [13.785, 1.959, 2.445], [1.868, 3.123, 4.131], [10.685, 2.623, 12.635], [11.14, 10.894, 5.58], [14.05, 8.182, 2.01], [0.572, 4.861, 1.255], [5.344, 7.092, 11.288], [12.57, 0.24, 0.12], [13.842, 10.968, 3.369], [12.069, 8.096, 11.428], [13.288, 9.704, 8.443], [7.798, 13.392, 9.857], [12.578, 6.161, 8.589]], "Se": [[11.619, 4.365, 13.935], [3.767, 2.161, 5.147], [11.708, 11.973, 3.536], [1.301, 5.166, 5.187], [0.277, 10.328, 9.928], [5.383, 8.309, 13.344], [0.157, 1.469, 4.483], [7.789, 6.278, 5.849], [13.186, 9.413, 13.076], [5.447, 4.848, 11.893], [13.822, 8.793, 4.321], [9.721, 3.996, 2.483], [8.578, 13.177, 13.274], [11.755, 0.536, 12.681], [10.223, 6.645, 8.665], [14.474, 10.343, 1.148], [11.268, 9.474, 9.654], [8.515, 2.537, 13.613], [2.281, 10.838, 12.753], [13.078, 0.502, 8.558], [4.023, 8.047, 5.553], [0.004, 1.085, 0.461], [6.402, 12.771, 8.018], [13.39, 6.226, 10.832], [2.041, 11.031, 5.38], [13.024, 11.485, 6.918], [10.001, 13.847, 9.113], [8.097, 6.273, 14.685], [10.093, 7.631, 12.627], [2.395, 4.698, 12.948], [13.995, 7.682, 7.422], [9.206, 13.588, 2.006], [7.506, 7.429, 10.271], [6.844, 0.37, 11.174], [2.099, 1.542, 8.174], [3.696, 9.821, 2.002], [12.035, 7.146, 1.276], [2.281, 3.286, 1.783], [7.415, 3.992, 2.894], [5.935, 11.362, 4.792], [0.135, 4.756, 13.708], [10.686, 8.549, 5.496], [10.479, 3.117, 10.31], [1.088, 13.931, 11.145], [12.42, 12.629, 0.025], [11.615, 1.009, 2.162], [12.982, 4.096, 7.528], [0.608, 12.544, 4.311], [9.645, 1.022, 7.806], [6.93, 13.304, 1.35], [9.721, 10.061, 0.73], [4.524, 6.134, 1.848], [7.137, 8.242, 3.046], [3.718, 13.653, 3.077], [14.502, 2.875, 10.895], [13.44, 4.327, 2.564], [1.33, 7.054, 1.722], [9.036, 11.673, 6.23]], "Te": [[4.699, 1.42, 14.62], [6.785, 4.146, 9.646], [2.497, 13.952, 7.25], [4.565, 13.764, 13.432], [6.944, 0.782, 4.835], [7.162, 9.579, 8.967], [8.235, 9.062, 6.198], [4.048, 12.691, 9.097], [5.303, 4.239, 5.466], [5.623, 1.732, 9.348], [8.302, 11.315, 11.402], [2.474, 12.413, 0.012], [9.624, 0.448, 5.34], [9.135, 4.727, 7.351], [13.979, 12.255, 11.262], [3.382, 8.038, 9.831], [2.583, 5.689, 8.711], [2.876, 2.222, 12.649], [4.758, 10.48, 12.188]]}}, "run_times": ["melt and quench on a learned NEP in LAMMPS, and an anneal on PET-MAD-S 1.6, 6 runs (100 atoms): 954 to 1,214 s each on 4 vCPUs (AMD EPYC).", "r²SCAN+rVV10 relaxation in VASP, 6 runs (100 atoms): 484 to 1,536 s each on 16 vCPUs (AMD EPYC).", "r²SCAN response to a field in VASP, 3 runs (100 atoms): 3,259 to 3,468 s each on 16 vCPUs (AMD EPYC).", "r²SCAN+rVV10 force constants in VASP, 3 runs (100 atoms): 762 to 890 s each on 16 vCPUs (AMD EPYC).", "r²SCAN+rVV10 elastic constants in VASP, 6 runs (100 atoms): 907 to 2,455 s each on 16 vCPUs (AMD EPYC, Intel Xeon).", "HSE06 levels in VASP, 4 runs (100 atoms): 182 to 514 s each on 16 vCPUs (AMD EPYC).", "r²SCAN optical spectrum in VASP, 4 runs (100 atoms): 595 to 842 s each on 16 vCPUs (AMD EPYC).", "r²SCAN response to a field in VASP, with no result: 13,614 s on 16 vCPUs (AMD EPYC)."]}